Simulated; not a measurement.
{"series": "XPS lines: the O vacancy in a stack of amorphous SiO₂ on amorphous InGaZnO₄ (model 2), by its depth at interface 1, amorphous InGaZnO₄ under amorphous SiO₂", "what_changes": "its depth. The atom with the hole differs too, as each member says", "about": "These values are gathered from the members' own records, and the series may have further members that aren't given here. A pair of members is compared in the methods that have both. The methods disagree on it if two put it in opposite orders, each by more than any stated margin, and it's otherwise too close to tell if one is within that margin. Signs are counted likewise. A percentage is null where the mean size is within the margin. Agreement between methods doesn't show that they're right.", "quantities": [{"quantity": "the change that the defect makes in an atom's O 1s binding energy, in eV, with the defect in charge 0", "methods_and_checks": ["XPS binding energies by ΔSCF in VASP 6.6.1, with plane waves to 420 eV and PAW potentials, in the screened hybrid HSE06, the meta-GGA r²SCAN and the GGA PBEsol, each self-consistent. A binding energy is the total energy with one core electron taken from one atom, less the ground state's, with the atoms held. The valence electrons relax about the hole. The hole is spherical and has no spin, and the other core electrons are frozen, so there are no multiplets, spin–orbit splittings, satellites or widths. The structures were relaxed beforehand in our DFT code's HSE06. The runs have the one k-point (¼, ¼, ¼). The electron leaves the cell, and the hole's periodic images are removed by this study's own solution of Komsa and Pasquarello's model, with the layers' calculated optical permittivities. That leaves a lone hole at its nearest interface, with the thick layer on each side going on for ever, and with any layer of under 8.5 Å between them as it is. No layer has free carriers. The defect has the lowest form that a search found near its site, from starts that were built by rule or proposed by learned potentials. It's named as it was built, and its bonds show what it became. Only a few of the added and near atoms have a hole. Most near ones were picked for a bond to an added atom or for the largest change of their potential in our DFT code, so they aren't typical. Each charge has the spin that a search for lower electronic states found in our DFT code, and keeps it with the hole. Of the charges that stayed at the defect, those given are up to three that HSE06 has lowest as the Fermi level crosses the upper half of the gap of amorphous InGaZnO₄, with the one at its top, and the neutral one of a bare O vacancy. None under −4 was tried, and those over +4 only for some impurities and added protons. The defect's own images are removed by that model too, with static permittivities, and its cell is lined up with the clean stack at the far atoms. Each binding energy is calculated as a difference from the same line in a gas, and put on an absolute scale by the measured O 1s at 539.9 eV in H₂O (as given in Huang, J. Chem. Theory Comput., 20, 7990, 2024). A shift uses no measured value. The valence edge of amorphous InGaZnO₄ is its bulk's, at the layer's middle in the clean stack, in each functional's own bands, and a crystal's includes spin–orbit coupling. Its distance from this cell's last filled level is our DFT code's, with r²SCAN's for PBEsol. A measurement from the Fermi level is higher by that level's height over the edge. Against measurements, this study's HSE06 values (r²SCAN's at metals) were off on average by 0.32 eV (28.4%) in 55 shifts of atoms at interfaces or defects (with the right sign in 50 of the 51 of 0.3 eV or more), 0.33 eV (12.1%) in 16 shifts between layers (with the right sign in 16 of the 16 of 0.3 eV or more) and 0.42 eV (42% of a typical shift of 1 eV) in 38 lines counted from another element's or from a metal's Fermi level. Our marks are 25% with nine right signs in ten for each of the first two groups, and 0.5 eV for the third. By those, the first misses. Without GeO₂'s values, whose miss led us to change Ge's PAW file, the first group was 0.29 eV (26.6%) off, and the first misses. 49 more measured values have no calculated one. A measured peak's assignment to a bonding is itself often inferred, and some were measured on another shell, as Ga's and Ge's 3d. Of the shifts in the first two groups, O's 12 were 0.50 eV (32.1%) off. As a test of the frozen core, HSE06's shifts between gas molecules were set against all-electron ΔSCF in PySCF: O 1s was, on average over 15 shifts, 0.02 eV (1%) off. Each value is one atom's, in one small model, and atoms of one bonding differ by a few tenths of an eV in a glass. The core is frozen but for the hole."], "members": [{"member": "a vacancy of O (built at O241), 0.4 Å into the amorphous SiO₂ from interface 1: O195, 2.1 Å from the defect's centre, with bonds to two Si", "note": "With the defect in charge 0, 5 bonds beyond the defect's own atoms have formed or broken, so the changes include a rearrangement of the stack."}, {"member": "a vacancy of O (built at O241), 0.4 Å into the amorphous SiO₂ from interface 1: O204, 5.1 Å from the defect's centre, with bonds to two Si and one In", "note": "With the defect in charge 0, 5 bonds beyond the defect's own atoms have formed or broken, so the changes include a rearrangement of the stack.", "r²SCAN": 0.7}, {"member": "a vacancy of O (built at O195), 2.9 Å into the amorphous SiO₂ from interface 1: O98, 5.0 Å from the defect's centre, with bonds to two Si and one In", "note": "With the defect in charge 0, the carrier's largest share is on In28, to which the missing atom wasn't bonded; Si144 lies 1.9 Å from its own site in the clean stack; 9 bonds beyond the defect's own atoms have formed or broken, so the changes include a rearrangement of the stack.", "HSE06": 1.7, "r²SCAN": 1.71, "PBEsol": 1.63}, {"member": "a vacancy of O (built at O140), 4.4 Å into the amorphous SiO₂ from interface 1: O182, 4.9 Å from the defect's centre, with bonds to two Si", "HSE06": 0.03, "r²SCAN": 0.03, "PBEsol": 0.03}, {"member": "a vacancy of O (built at O130), 5.7 Å into the amorphous SiO₂ from interface 1: O91, 3.5 Å from the defect's centre, with bonds to two Si", "HSE06": -0.04, "r²SCAN": -0.05, "PBEsol": -0.05}]}, {"quantity": "the change that the defect makes in an atom's O 1s binding energy, in eV, with the defect in charge +2", "methods_and_checks": ["XPS binding energies by ΔSCF in VASP 6.6.1, with plane waves to 420 eV and PAW potentials, in the screened hybrid HSE06, the meta-GGA r²SCAN and the GGA PBEsol, each self-consistent. A binding energy is the total energy with one core electron taken from one atom, less the ground state's, with the atoms held. The valence electrons relax about the hole. The hole is spherical and has no spin, and the other core electrons are frozen, so there are no multiplets, spin–orbit splittings, satellites or widths. The structures were relaxed beforehand in our DFT code's HSE06. The runs have the one k-point (¼, ¼, ¼). The electron leaves the cell, and the hole's periodic images are removed by this study's own solution of Komsa and Pasquarello's model, with the layers' calculated optical permittivities. That leaves a lone hole at its nearest interface, with the thick layer on each side going on for ever, and with any layer of under 8.5 Å between them as it is. No layer has free carriers. The defect has the lowest form that a search found near its site, from starts that were built by rule or proposed by learned potentials. It's named as it was built, and its bonds show what it became. Only a few of the added and near atoms have a hole. Most near ones were picked for a bond to an added atom or for the largest change of their potential in our DFT code, so they aren't typical. Each charge has the spin that a search for lower electronic states found in our DFT code, and keeps it with the hole. Of the charges that stayed at the defect, those given are up to three that HSE06 has lowest as the Fermi level crosses the upper half of the gap of amorphous InGaZnO₄, with the one at its top, and the neutral one of a bare O vacancy. None under −4 was tried, and those over +4 only for some impurities and added protons. The defect's own images are removed by that model too, with static permittivities, and its cell is lined up with the clean stack at the far atoms. Each binding energy is calculated as a difference from the same line in a gas, and put on an absolute scale by the measured O 1s at 539.9 eV in H₂O (as given in Huang, J. Chem. Theory Comput., 20, 7990, 2024). A shift uses no measured value. The valence edge of amorphous InGaZnO₄ is its bulk's, at the layer's middle in the clean stack, in each functional's own bands, and a crystal's includes spin–orbit coupling. Its distance from this cell's last filled level is our DFT code's, with r²SCAN's for PBEsol. A measurement from the Fermi level is higher by that level's height over the edge. Against measurements, this study's HSE06 values (r²SCAN's at metals) were off on average by 0.32 eV (28.4%) in 55 shifts of atoms at interfaces or defects (with the right sign in 50 of the 51 of 0.3 eV or more), 0.33 eV (12.1%) in 16 shifts between layers (with the right sign in 16 of the 16 of 0.3 eV or more) and 0.42 eV (42% of a typical shift of 1 eV) in 38 lines counted from another element's or from a metal's Fermi level. Our marks are 25% with nine right signs in ten for each of the first two groups, and 0.5 eV for the third. By those, the first misses. Without GeO₂'s values, whose miss led us to change Ge's PAW file, the first group was 0.29 eV (26.6%) off, and the first misses. 49 more measured values have no calculated one. A measured peak's assignment to a bonding is itself often inferred, and some were measured on another shell, as Ga's and Ge's 3d. Of the shifts in the first two groups, O's 12 were 0.50 eV (32.1%) off. As a test of the frozen core, HSE06's shifts between gas molecules were set against all-electron ΔSCF in PySCF: O 1s was, on average over 15 shifts, 0.02 eV (1%) off. Each value is one atom's, in one small model, and atoms of one bonding differ by a few tenths of an eV in a glass. The core is frozen but for the hole."], "members": [{"member": "a vacancy of O (built at O241), 0.4 Å into the amorphous SiO₂ from interface 1: O195, 2.4 Å from the defect's centre, with bonds to two Si", "note": "With the defect in charge +2, 9 bonds beyond the defect's own atoms have formed or broken, so the changes include a rearrangement of the stack."}, {"member": "a vacancy of O (built at O241), 0.4 Å into the amorphous SiO₂ from interface 1: O204, 4.9 Å from the defect's centre, with bonds to two Si and one In", "note": "With the defect in charge +2, 9 bonds beyond the defect's own atoms have formed or broken, so the changes include a rearrangement of the stack."}, {"member": "a vacancy of O (built at O195), 2.9 Å into the amorphous SiO₂ from interface 1: O98, 4.6 Å from the defect's centre, with bonds to two Si and one In", "note": "With the defect in charge +2, Si144 lies 1.4 Å from its own site in the clean stack; 4 bonds beyond the defect's own atoms have formed or broken, so the changes include a rearrangement of the stack. Going by the potential at this atom in our DFT code's HSE06, a cell of twice the area would add +0.10 eV to its line.", "HSE06": 3.33, "r²SCAN": 3.24, "PBEsol": 3.05}, {"member": "a vacancy of O (built at O140), 4.4 Å into the amorphous SiO₂ from interface 1: O182, 4.6 Å from the defect's centre, with bonds to three Si", "note": "With the defect in charge +2, in a cell of twice the area, where it may have relaxed to another form, the potential at these atoms differs by up to 0.34 eV in our DFT code's HSE06. Going by the potential at this atom in our DFT code's HSE06, a cell of twice the area would add +0.34 eV to its line.", "HSE06": 2.98, "r²SCAN": 2.92, "PBEsol": 2.75}, {"member": "a vacancy of O (built at O130), 5.7 Å into the amorphous SiO₂ from interface 1: O91, 2.0 Å from the defect's centre, with bonds to three Si", "note": "With the defect in charge +2, O91 lies 1.5 Å from its own site in the clean stack.", "HSE06": 3.64, "r²SCAN": 3.58, "PBEsol": 3.41}]}, {"quantity": "the change that the defect makes in an atom's Si 2p binding energy, in eV, with the defect in charge 0", "methods_and_checks": ["XPS binding energies by ΔSCF in VASP 6.6.1, with plane waves to 420 eV and PAW potentials, in the screened hybrid HSE06, the meta-GGA r²SCAN and the GGA PBEsol, each self-consistent. A binding energy is the total energy with one core electron taken from one atom, less the ground state's, with the atoms held. The valence electrons relax about the hole. The hole is spherical and has no spin, and the other core electrons are frozen, so there are no multiplets, spin–orbit splittings, satellites or widths. The structures were relaxed beforehand in our DFT code's HSE06. The runs have the one k-point (¼, ¼, ¼). The electron leaves the cell, and the hole's periodic images are removed by this study's own solution of Komsa and Pasquarello's model, with the layers' calculated optical permittivities. That leaves a lone hole at its nearest interface, with the thick layer on each side going on for ever, and with any layer of under 8.5 Å between them as it is. No layer has free carriers. The defect has the lowest form that a search found near its site, from starts that were built by rule or proposed by learned potentials. It's named as it was built, and its bonds show what it became. Only a few of the added and near atoms have a hole. Most near ones were picked for a bond to an added atom or for the largest change of their potential in our DFT code, so they aren't typical. Each charge has the spin that a search for lower electronic states found in our DFT code, and keeps it with the hole. Of the charges that stayed at the defect, those given are up to three that HSE06 has lowest as the Fermi level crosses the upper half of the gap of amorphous InGaZnO₄, with the one at its top, and the neutral one of a bare O vacancy. None under −4 was tried, and those over +4 only for some impurities and added protons. The defect's own images are removed by that model too, with static permittivities, and its cell is lined up with the clean stack at the far atoms. Each binding energy is calculated as a difference from the same line in a gas, and put on an absolute scale by the measured Si 2p at 107.3 eV in SiH₄ (as given in Ozaki, arXiv:1607.05544, 2016). A shift uses no measured value. The valence edge of amorphous InGaZnO₄ is its bulk's, at the layer's middle in the clean stack, in each functional's own bands, and a crystal's includes spin–orbit coupling. Its distance from this cell's last filled level is our DFT code's, with r²SCAN's for PBEsol. A measurement from the Fermi level is higher by that level's height over the edge. Against measurements, this study's HSE06 values (r²SCAN's at metals) were off on average by 0.32 eV (28.4%) in 55 shifts of atoms at interfaces or defects (with the right sign in 50 of the 51 of 0.3 eV or more), 0.33 eV (12.1%) in 16 shifts between layers (with the right sign in 16 of the 16 of 0.3 eV or more) and 0.42 eV (42% of a typical shift of 1 eV) in 38 lines counted from another element's or from a metal's Fermi level. Our marks are 25% with nine right signs in ten for each of the first two groups, and 0.5 eV for the third. By those, the first misses. Without GeO₂'s values, whose miss led us to change Ge's PAW file, the first group was 0.29 eV (26.6%) off, and the first misses. 49 more measured values have no calculated one. A measured peak's assignment to a bonding is itself often inferred, and some were measured on another shell, as Ga's and Ge's 3d. Of the shifts in the first two groups, Si's 36 were 0.20 eV (10.8%) off. As a test of the frozen core, HSE06's shifts between gas molecules were set against all-electron ΔSCF in PySCF: Si 2p was, on average over 5 shifts, 0.26 eV (12%) too large. Each value is one atom's, in one small model, and atoms of one bonding differ by a few tenths of an eV in a glass. The core is frozen but for the hole."], "members": [{"member": "a vacancy of O (built at O241), 0.4 Å into the amorphous SiO₂ from interface 1: Si144, 1.3 Å from the defect's centre, with bonds to three O and one In", "note": "With the defect in charge 0, 5 bonds beyond the defect's own atoms have formed or broken, so the changes include a rearrangement of the stack."}, {"member": "a vacancy of O (built at O195), 2.9 Å into the amorphous SiO₂ from interface 1: Si144, 3.4 Å from the defect's centre, with bonds to four O", "note": "With the defect in charge 0, the carrier's largest share is on In28, to which the missing atom wasn't bonded; Si144 lies 1.9 Å from its own site in the clean stack; 9 bonds beyond the defect's own atoms have formed or broken, so the changes include a rearrangement of the stack.", "HSE06": -0.7, "r²SCAN": -0.68, "PBEsol": -0.63}, {"member": "a vacancy of O (built at O195), 2.9 Å into the amorphous SiO₂ from interface 1: Si153, 2.8 Å from the defect's centre, with bonds to four O", "note": "With the defect in charge 0, the carrier's largest share is on In28, to which the missing atom wasn't bonded; Si144 lies 1.9 Å from its own site in the clean stack; 9 bonds beyond the defect's own atoms have formed or broken, so the changes include a rearrangement of the stack.", "HSE06": -0.22, "r²SCAN": -0.22, "PBEsol": -0.18}, {"member": "a vacancy of O (built at O140), 4.4 Å into the amorphous SiO₂ from interface 1: Si143, 1.5 Å from the defect's centre, with bonds to three O and one Si", "HSE06": -0.63, "r²SCAN": -0.68, "PBEsol": -0.59}, {"member": "a vacancy of O (built at O140), 4.4 Å into the amorphous SiO₂ from interface 1: Si172, 1.5 Å from the defect's centre, with bonds to three O and one Si", "r²SCAN": -0.81}, {"member": "a vacancy of O (built at O130), 5.7 Å into the amorphous SiO₂ from interface 1: Si152, 1.4 Å from the defect's centre, with bonds to three O and one Si", "HSE06": -0.63, "r²SCAN": -0.68, "PBEsol": -0.59}, {"member": "a vacancy of O (built at O130), 5.7 Å into the amorphous SiO₂ from interface 1: Si170, 1.2 Å from the defect's centre, with bonds to three O and one Si", "HSE06": -0.66, "r²SCAN": -0.71, "PBEsol": -0.61}]}, {"quantity": "the change that the defect makes in an atom's Si 2p binding energy, in eV, with the defect in charge +2", "methods_and_checks": ["XPS binding energies by ΔSCF in VASP 6.6.1, with plane waves to 420 eV and PAW potentials, in the screened hybrid HSE06, the meta-GGA r²SCAN and the GGA PBEsol, each self-consistent. A binding energy is the total energy with one core electron taken from one atom, less the ground state's, with the atoms held. The valence electrons relax about the hole. The hole is spherical and has no spin, and the other core electrons are frozen, so there are no multiplets, spin–orbit splittings, satellites or widths. The structures were relaxed beforehand in our DFT code's HSE06. The runs have the one k-point (¼, ¼, ¼). The electron leaves the cell, and the hole's periodic images are removed by this study's own solution of Komsa and Pasquarello's model, with the layers' calculated optical permittivities. That leaves a lone hole at its nearest interface, with the thick layer on each side going on for ever, and with any layer of under 8.5 Å between them as it is. No layer has free carriers. The defect has the lowest form that a search found near its site, from starts that were built by rule or proposed by learned potentials. It's named as it was built, and its bonds show what it became. Only a few of the added and near atoms have a hole. Most near ones were picked for a bond to an added atom or for the largest change of their potential in our DFT code, so they aren't typical. Each charge has the spin that a search for lower electronic states found in our DFT code, and keeps it with the hole. Of the charges that stayed at the defect, those given are up to three that HSE06 has lowest as the Fermi level crosses the upper half of the gap of amorphous InGaZnO₄, with the one at its top, and the neutral one of a bare O vacancy. None under −4 was tried, and those over +4 only for some impurities and added protons. The defect's own images are removed by that model too, with static permittivities, and its cell is lined up with the clean stack at the far atoms. Each binding energy is calculated as a difference from the same line in a gas, and put on an absolute scale by the measured Si 2p at 107.3 eV in SiH₄ (as given in Ozaki, arXiv:1607.05544, 2016). A shift uses no measured value. The valence edge of amorphous InGaZnO₄ is its bulk's, at the layer's middle in the clean stack, in each functional's own bands, and a crystal's includes spin–orbit coupling. Its distance from this cell's last filled level is our DFT code's, with r²SCAN's for PBEsol. A measurement from the Fermi level is higher by that level's height over the edge. Against measurements, this study's HSE06 values (r²SCAN's at metals) were off on average by 0.32 eV (28.4%) in 55 shifts of atoms at interfaces or defects (with the right sign in 50 of the 51 of 0.3 eV or more), 0.33 eV (12.1%) in 16 shifts between layers (with the right sign in 16 of the 16 of 0.3 eV or more) and 0.42 eV (42% of a typical shift of 1 eV) in 38 lines counted from another element's or from a metal's Fermi level. Our marks are 25% with nine right signs in ten for each of the first two groups, and 0.5 eV for the third. By those, the first misses. Without GeO₂'s values, whose miss led us to change Ge's PAW file, the first group was 0.29 eV (26.6%) off, and the first misses. 49 more measured values have no calculated one. A measured peak's assignment to a bonding is itself often inferred, and some were measured on another shell, as Ga's and Ge's 3d. Of the shifts in the first two groups, Si's 36 were 0.20 eV (10.8%) off. As a test of the frozen core, HSE06's shifts between gas molecules were set against all-electron ΔSCF in PySCF: Si 2p was, on average over 5 shifts, 0.26 eV (12%) too large. Each value is one atom's, in one small model, and atoms of one bonding differ by a few tenths of an eV in a glass. The core is frozen but for the hole."], "members": [{"member": "a vacancy of O (built at O195), 2.9 Å into the amorphous SiO₂ from interface 1: Si144, 2.9 Å from the defect's centre, with bonds to four O", "note": "With the defect in charge +2, Si144 lies 1.4 Å from its own site in the clean stack; 4 bonds beyond the defect's own atoms have formed or broken, so the changes include a rearrangement of the stack.", "HSE06": 1.18, "r²SCAN": 1.11}, {"member": "a vacancy of O (built at O195), 2.9 Å into the amorphous SiO₂ from interface 1: Si153, 2.8 Å from the defect's centre, with bonds to four O", "note": "With the defect in charge +2, Si144 lies 1.4 Å from its own site in the clean stack; 4 bonds beyond the defect's own atoms have formed or broken, so the changes include a rearrangement of the stack.", "HSE06": 0.7, "PBEsol": 0.66}, {"member": "a vacancy of O (built at O140), 4.4 Å into the amorphous SiO₂ from interface 1: Si143, 2.9 Å from the defect's centre, with bonds to four O", "note": "With the defect in charge +2, in a cell of twice the area, where it may have relaxed to another form, the potential at these atoms differs by up to 0.34 eV in our DFT code's HSE06.", "HSE06": 2.37, "r²SCAN": 2.34}, {"member": "a vacancy of O (built at O140), 4.4 Å into the amorphous SiO₂ from interface 1: Si172, 2.1 Å from the defect's centre, with bonds to four O", "note": "With the defect in charge +2, in a cell of twice the area, where it may have relaxed to another form, the potential at these atoms differs by up to 0.34 eV in our DFT code's HSE06.", "HSE06": 2.46, "r²SCAN": 2.46, "PBEsol": 2.35}, {"member": "a vacancy of O (built at O130), 5.7 Å into the amorphous SiO₂ from interface 1: Si152, 2.8 Å from the defect's centre, with bonds to four O", "note": "With the defect in charge +2, O91 lies 1.5 Å from its own site in the clean stack. Going by the potential at this atom in our DFT code's HSE06, a cell of twice the area would add +0.10 eV to its line.", "HSE06": 2.26, "r²SCAN": 2.18, "PBEsol": 2.08}, {"member": "a vacancy of O (built at O130), 5.7 Å into the amorphous SiO₂ from interface 1: Si170, 1.9 Å from the defect's centre, with bonds to four O", "note": "With the defect in charge +2, O91 lies 1.5 Å from its own site in the clean stack.", "HSE06": 2.31, "r²SCAN": 2.24, "PBEsol": 2.12}]}]}